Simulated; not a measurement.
{"series": "A free film of tetragonal (P4₂/nmc) Hf0.5Zr0.5O2 with (001) faces, 2 layers of cations thick, at its crystal's own lattice, with both faces ended alike", "what_changes": "the ending", "about": "These values are gathered from the members' own records, and the series may have further members that aren't given here. A pair of members is compared in the methods that have both. The methods disagree on it if two put it in opposite orders, each by more than any stated margin, and it's otherwise too close to tell if one is within that margin. Signs are counted likewise. A percentage is null where the mean size is within the margin. Agreement between methods doesn't show that they're right.", "quantities": [{"quantity": "the film's gap, in eV", "methods_and_checks": [{"for": ["bare"], "about": "Single points, in VASP unless another code is named, on r²SCAN+rVV10 structures that the learned potential PET-MAD searched, at 0 K with static nuclei. One-shot HSE06 is HSE06's energy and levels on r²SCAN+rVV10's orbitals, without self-consistency. The crystals' ionisation energies in HSE06, one-shot or self-consistent, against 9 from photoemission on oxides and GaN: 7% off on average (our mark is 10%), and 3 are too large in size; the changes between them are 71% off (mark 50%), and 24 of 27 go the right way. This missed our marks. A search with twice the effort, from another seed, found a lower form, by over 0.02 J/m², in 0 of 40 bare films that keep their phase. The largest gain was 0.00 J/m², or 0% of their mean surface energy. The records give the forms so found, but a film with no such start may have missed as much. One-shot gaps are wider than self-consistent ones by 10% in TiO2, 32% in CeO2, and within 5% of them in our other compounds that had both."}, {"for": ["2 × (H2O taken up) on each face"], "about": "Single points, in VASP unless another code is named, on r²SCAN+rVV10 structures that the learned potential PET-MAD searched, at 0 K with static nuclei. One-shot HSE06 is HSE06's energy and levels on r²SCAN+rVV10's orbitals, without self-consistency. The crystals' ionisation energies in HSE06, one-shot or self-consistent, against 9 from photoemission on oxides and GaN: 7% off on average (our mark is 10%), and 3 are too large in size; the changes between them are 71% off (mark 50%), and 24 of 27 go the right way. This missed our marks. A search with twice the effort, from another seed, found a lower form, by over 0.02 J/m², in 3 of 34 films with an ending or moved ions that keep their phase. The largest gain was 0.09 J/m², or 8% of their mean surface energy. The records give the forms so found, but a film with no such start may have missed as much. With hydrogen on the faces, the levels depend on which of several nearly tied arrangements is lowest. In 33 of our first 94 watered films with several forms, those within 0.1 eV of each other differed by over 0.5 eV in the vacuum's step, and by up to 1.9 eV, or 30% of an ionisation energy. One-shot gaps are wider than self-consistent ones by 10% in TiO2, 32% in CeO2, and within 5% of them in our other compounds that had both."}, {"for": ["2 × (O replaced by 2 F) on each face"], "about": "Single points, in VASP unless another code is named, on r²SCAN+rVV10 structures that the learned potential PET-MAD searched, at 0 K with static nuclei. One-shot HSE06 is HSE06's energy and levels on r²SCAN+rVV10's orbitals, without self-consistency. The crystals' ionisation energies in HSE06, one-shot or self-consistent, against 9 from photoemission on oxides and GaN: 7% off on average (our mark is 10%), and 3 are too large in size; the changes between them are 71% off (mark 50%), and 24 of 27 go the right way. This missed our marks. A search with twice the effort, from another seed, found a lower form, by over 0.02 J/m², in 3 of 34 films with an ending or moved ions that keep their phase. The largest gain was 0.09 J/m², or 8% of their mean surface energy. The records give the forms so found, but a film with no such start may have missed as much. One-shot gaps are wider than self-consistent ones by 10% in TiO2, 32% in CeO2, and within 5% of them in our other compounds that had both."}], "members": [{"member": "bare", "note": "It keeps its phase only while its symmetry is held.", "r²SCAN+rVV10": 4.32, "one-shot HSE06": 5.55, "HSE06": 5.44}, {"member": "2 × (H2O taken up) on each face", "note": "A film that we count as having left this phase is 0.19 J/m² lower in r²SCAN+rVV10. Any faces with which it leaves its phase are passed over, so its faces needn't be those that it has at other thicknesses.", "r²SCAN+rVV10": 4.31, "one-shot HSE06": 5.4, "HSE06": 5.19}, {"member": "2 × (O replaced by 2 F) on each face", "note": "It has left its phase, as it was cut.", "r²SCAN+rVV10": 4.84, "one-shot HSE06": 6.15, "HSE06": 6.07}], "agreement": {"margin": 0.05, "all methods": {"on_each_member's_sign": {"agree": 3, "disagree": 0}, "on_each_pair's_order": {"agree": 2, "disagree": 0, "too_close_to_tell": 1}}, "one-shot HSE06 against r²SCAN+rVV10": {"on_each_member's_sign": {"agree": 3, "disagree": 0}, "on_each_pair's_order": {"agree": 2, "disagree": 0, "too_close_to_tell": 1}, "mean_difference": 1.21, "mean_absolute_difference_as_percent_of_the_mean_size": 26.9, "mean_absolute_difference_in_changes_between_members_as_percent_of_their_mean_size": 41.5}, "HSE06 against r²SCAN+rVV10": {"on_each_member's_sign": {"agree": 3, "disagree": 0}, "on_each_pair's_order": {"agree": 2, "disagree": 0, "too_close_to_tell": 1}, "mean_difference": 1.08, "mean_absolute_difference_as_percent_of_the_mean_size": 24.0, "mean_absolute_difference_in_changes_between_members_as_percent_of_their_mean_size": 66.0}}}, {"quantity": "the crystal's ionisation energy through the film's faces, as their mean, in eV", "methods_and_checks": [{"for": ["bare"], "about": "Single points, in VASP unless another code is named, on r²SCAN+rVV10 structures that the learned potential PET-MAD searched, at 0 K with static nuclei. One-shot HSE06 is HSE06's energy and levels on r²SCAN+rVV10's orbitals, without self-consistency. The crystals' ionisation energies in HSE06, one-shot or self-consistent, against 9 from photoemission on oxides and GaN: 7% off on average (our mark is 10%), and 3 are too large in size; the changes between them are 71% off (mark 50%), and 24 of 27 go the right way. This missed our marks. A search with twice the effort, from another seed, found a lower form, by over 0.02 J/m², in 0 of 40 bare films that keep their phase. The largest gain was 0.00 J/m², or 0% of their mean surface energy. The records give the forms so found, but a film with no such start may have missed as much. One-shot gaps are wider than self-consistent ones by 10% in TiO2, 32% in CeO2, and within 5% of them in our other compounds that had both."}, {"for": ["2 × (H2O taken up) on each face"], "about": "Single points, in VASP unless another code is named, on r²SCAN+rVV10 structures that the learned potential PET-MAD searched, at 0 K with static nuclei. One-shot HSE06 is HSE06's energy and levels on r²SCAN+rVV10's orbitals, without self-consistency. The crystals' ionisation energies in HSE06, one-shot or self-consistent, against 9 from photoemission on oxides and GaN: 7% off on average (our mark is 10%), and 3 are too large in size; the changes between them are 71% off (mark 50%), and 24 of 27 go the right way. This missed our marks. A search with twice the effort, from another seed, found a lower form, by over 0.02 J/m², in 3 of 34 films with an ending or moved ions that keep their phase. The largest gain was 0.09 J/m², or 8% of their mean surface energy. The records give the forms so found, but a film with no such start may have missed as much. With hydrogen on the faces, the levels depend on which of several nearly tied arrangements is lowest. In 33 of our first 94 watered films with several forms, those within 0.1 eV of each other differed by over 0.5 eV in the vacuum's step, and by up to 1.9 eV, or 30% of an ionisation energy. One-shot gaps are wider than self-consistent ones by 10% in TiO2, 32% in CeO2, and within 5% of them in our other compounds that had both."}, {"for": ["2 × (O replaced by 2 F) on each face"], "about": "Single points, in VASP unless another code is named, on r²SCAN+rVV10 structures that the learned potential PET-MAD searched, at 0 K with static nuclei. One-shot HSE06 is HSE06's energy and levels on r²SCAN+rVV10's orbitals, without self-consistency. The crystals' ionisation energies in HSE06, one-shot or self-consistent, against 9 from photoemission on oxides and GaN: 7% off on average (our mark is 10%), and 3 are too large in size; the changes between them are 71% off (mark 50%), and 24 of 27 go the right way. This missed our marks. A search with twice the effort, from another seed, found a lower form, by over 0.02 J/m², in 3 of 34 films with an ending or moved ions that keep their phase. The largest gain was 0.09 J/m², or 8% of their mean surface energy. The records give the forms so found, but a film with no such start may have missed as much. One-shot gaps are wider than self-consistent ones by 10% in TiO2, 32% in CeO2, and within 5% of them in our other compounds that had both."}], "members": [{"member": "bare", "note": "It keeps its phase only while its symmetry is held.", "r²SCAN+rVV10": 7.48, "one-shot HSE06": 8.21, "HSE06": 8.2}, {"member": "2 × (H2O taken up) on each face", "note": "A film that we count as having left this phase is 0.19 J/m² lower in r²SCAN+rVV10. Any faces with which it leaves its phase are passed over, so its faces needn't be those that it has at other thicknesses.", "r²SCAN+rVV10": 5.77, "one-shot HSE06": 6.48, "HSE06": 6.46}, {"member": "2 × (O replaced by 2 F) on each face", "note": "It has left its phase, as it was cut."}], "agreement": {"margin": 0.05, "all methods": {"on_each_member's_sign": {"agree": 2, "disagree": 0}, "on_each_pair's_order": {"agree": 1, "disagree": 0}}, "one-shot HSE06 against r²SCAN+rVV10": {"on_each_member's_sign": {"agree": 2, "disagree": 0}, "on_each_pair's_order": {"agree": 1, "disagree": 0}, "mean_difference": 0.72, "mean_absolute_difference_as_percent_of_the_mean_size": 10.9, "mean_absolute_difference_in_changes_between_members_as_percent_of_their_mean_size": 1.2}, "HSE06 against r²SCAN+rVV10": {"on_each_member's_sign": {"agree": 2, "disagree": 0}, "on_each_pair's_order": {"agree": 1, "disagree": 0}, "mean_difference": 0.705, "mean_absolute_difference_as_percent_of_the_mean_size": 10.6, "mean_absolute_difference_in_changes_between_members_as_percent_of_their_mean_size": 1.8}}}, {"quantity": "the mean surface stress, in N/m", "methods_and_checks": [{"for": ["bare"], "about": "Single points, in VASP unless another code is named, on r²SCAN+rVV10 structures that the learned potential PET-MAD searched, at 0 K with static nuclei. One-shot HSE06 is HSE06's energy and levels on r²SCAN+rVV10's orbitals, without self-consistency. It hasn't been checked against measurements. A search with twice the effort, from another seed, found a lower form, by over 0.02 J/m², in 0 of 40 bare films that keep their phase. The largest gain was 0.00 J/m², or 0% of their mean surface energy. The records give the forms so found, but a film with no such start may have missed as much."}, {"for": ["2 × (H2O taken up) on each face", "2 × (O replaced by 2 F) on each face"], "about": "Single points, in VASP unless another code is named, on r²SCAN+rVV10 structures that the learned potential PET-MAD searched, at 0 K with static nuclei. One-shot HSE06 is HSE06's energy and levels on r²SCAN+rVV10's orbitals, without self-consistency. It hasn't been checked against measurements. A search with twice the effort, from another seed, found a lower form, by over 0.02 J/m², in 3 of 34 films with an ending or moved ions that keep their phase. The largest gain was 0.09 J/m², or 8% of their mean surface energy. The records give the forms so found, but a film with no such start may have missed as much."}], "members": [{"member": "bare", "note": "It keeps its phase only while its symmetry is held.", "r²SCAN+rVV10": 1.71}, {"member": "2 × (H2O taken up) on each face", "note": "A film that we count as having left this phase is 0.19 J/m² lower in r²SCAN+rVV10. Any faces with which it leaves its phase are passed over, so its faces needn't be those that it has at other thicknesses.", "r²SCAN+rVV10": -1.46}, {"member": "2 × (O replaced by 2 F) on each face", "note": "It has left its phase, as it was cut."}]}]}